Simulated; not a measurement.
{"formula": "BaZnPF", "space_group": "P4/nmm", "property": "point defect", "of": {"defect": "Ba vacancy"}, "method": {"name": "r²SCAN supercell at one k-point, searched from several starting structures in PBEsol, corrected for its size, and set against HSE06's band edges", "program": "VASP 6.6.1, with our DFT code for the band edges and the permittivity, and pydefect 0.10.1 for the correction"}, "notes": ["Charges from +2 to −2 were calculated, in a supercell of 64 atoms whose images lie 11.7 Å apart. There, at one mean-value k-point, away from Γ, VASP relaxed 19 defect structures with PBEsol, and then, with r²SCAN, the best at each charge that the defect held. A relaxation stops, often at its first step in the second functional, once it is predicted to gain under 4 meV more in the first or 8 meV in the second, and that gain is counted. One that runs out of steps may have up to 50 meV left. The size correction (after Kumagai and Oba) uses a static permittivity of 12.8 to 17.4 by axis.", "F₂ is taken as no richer than at 1000 K and 1 bar, and all else is at 0 K."], "caution": "Some of these results are doubtful; see the notes after them.", "structure": {"origin_choice": 2, "cell": {"a": 4.141, "c": 9.497}, "sites": [["Ba", "2c", 0.25, 0.25, 0.3312], ["Zn", "2a", 0.75, 0.25, 0], ["P", "2c", 0.25, 0.25, 0.8531], ["F", "2b", 0.75, 0.25, 0.5]], "relaxed_in": "r²SCAN", "starting_structure": "a measured one from the Crystallography Open Database"}, "values": {"host_band_gap_eV": 1.23, "stable_charges": [0, -1, -2], "transition_levels": [{"charges": "0/-1", "above_valence_band_eV": 0.05, "below_conduction_band_eV": 1.18, "kind": "shallow acceptor"}, {"charges": "-1/-2", "above_valence_band_eV": 0.19, "below_conduction_band_eV": 1.04, "kind": "shallow acceptor"}], "formation_energy_with_fermi_level_at_valence_band_top_eV": {"0": 3.3, "-1": 3.35, "-2": 3.54}, "formation_energy_with_fermi_level_in_mid_gap_eV": 2.31, "growth_for_these_energies": {"favours_the_defect": "most", "chemical_potentials_from_elements_at_0_K_eV": {"Ba": -3.15}, "in_equilibrium_with": ["solid BaF₂ from the Materials Project", "solid ZnP₂ from the Materials Project", "solid Zn₃P₂ from the Materials Project"]}, "opposite_growth": {"chemical_potentials_from_elements_at_0_K_eV": {"Ba": -1.33}, "in_equilibrium_with": ["solid BaF₂ from the Materials Project", "solid BaZn₁₃ from the Materials Project", "solid Ba₂ZnP₂ (structure by analogy)"], "adds_to_formation_energy_eV": 1.82}}, "ground_state": {"method": "r²SCAN", "program": "our DFT code", "energy_above_hull_meV_per_atom": 0, "magnetic_order": "none"}, "notes_on_the_results": {"notes": ["Aligned by the mean electrostatic potential, HSE06's valence-band top lies 0.29 eV below r²SCAN's, and its conduction-band bottom 0.20 eV above r²SCAN's, whose gap is 0.74 eV with the supercell's settings. Unless it is said below, a deep level stays put while those edges move, so its depth changes by that edge's shift.", "The level (0/−1) is shallow: no deeper state of its hole was found by a search that began in PBEsol, and a hydrogen-like model with a calculated band mass of 0.86 free-electron masses binds it by roughly 0.047 eV. The level (−1/−2) is shallow: no deeper state of its hole was found by a search that began in PBEsol, and a hydrogen-like model with a calculated band mass of 0.86 free-electron masses binds it by roughly 0.19 eV.", "At a charge of −2, its 4 nearest F (at first 2.62 Å away) move about 0.2 Å outwards.", "At a charge of 0 it or the atoms near it can rearrange, but the best such structure that was found misses being stable by 0.34 eV where it comes nearest: its 4 nearest F (at first 2.62 Å away) move about 0.2 Å outwards, and two P have formed a bond of 2.45 Å.", "At a charge of +2 and 0 at least one starting structure didn't settle, or rearranged the whole cell, and is left out. At a charge of 0 or above, the vacancy's holes can bond the anions around it in many ways. So further starting structures brought those anions together, or moved one towards the empty site. The most promising new structures, if any, were also relaxed in r²SCAN, and count where it finds them clearly lower. A still lower one isn't ruled out.", "With the Fermi level at the valence-band top, the formation energy is 4.04 eV at a charge of +2. By these runs that charge is never stable, and in a larger cell the defect may not keep it.", "The remaining notes are on the crystal's structure and ground state.", "At its size, the gap in r²SCAN is typically 20 to 40% too narrow, by our tests, and can be under half the real one."], "on_the_method": {"known_error": "This sort of defect wasn't checked systematically, but donors' levels deeper than 0.1 eV were 0.4 eV from measured ones on average, and anion vacancies' 0.6 eV; formation energies were 0.5 eV off for Schottky and Frenkel pairs, nearly all in halides, and a like calculation of neutral oxygen vacancies was 0.8 eV off."}}, "run_times": {"this_property": ["Our DFT code, r²SCAN single point (8 atoms, 64 k-points): 8 s on 4 vCPUs (AMD EPYC).", "Our DFT code, HSE06 single point (8 atoms, 147 k-points): 25 s on 16 vCPUs (Intel Xeon).", "Our DFT code, r²SCAN single point with band energies (8 atoms, 147 k-points, bands at 4 k-points): 6 s on 4 vCPUs (Intel Xeon).", "Our DFT code, r²SCAN DFPT Γ-point phonons, permittivity and Born charges with their ground state (8 atoms, 256 k-points, further k-points of its own for the field's response): 48 s on 16 vCPUs (AMD EPYC).", "pydefect, finite-size charge corrections, 12 runs: 2 to 4 s each on 4 vCPUs, summing to 29 s.", "Its runs, timed or not, include those on the perfect crystal, and any on an element, but not those behind its hull of competing phases."]}}